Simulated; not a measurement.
{"formula": "Na2Ti6O13", "space_group": "C2/m", "property": "the band gap in the modified Becke–Johnson potential, a semilocal stand-in for a hybrid", "method": {"name": "the mBJ potential, starting from the crystal as relaxed in r²SCAN", "program": "VASP 6.6.1", "run_in": "mBJ", "in_general": "Tran and Blaha's potential (2009) is made for gaps. It is self-consistent on the ground state's structure and magnetic order, without spin–orbit coupling. In our tests against measured gaps, it erred by 0.2 eV without bias for 29 common s–p semiconductors, where r²SCAN was 0.55 too low. mBJ averaged 0.7 too low for wide-gap insulators, 0.4 for empty d shells and 1.3 for copper(I). Open d shells can be far off. VASP gives the potential and its levels, and our own scripts find the band edges.", "caveats": ["The authors of mBJ fitted its two parameters to the measured band gaps of 23 solids, and this crystal may have been among them."]}, "values": {"band_gap_in_mBJ_in_eV": 3.76, "excess_of_the_least_direct_gap_over_the_band_gap_in_mBJ_in_eV": 0.01}, "structure": {"cell": {"a": 15.103, "b": 3.727, "c": 9.204, "beta": 98.97}, "sites": [["Na", "4i", 0.4618, 0, 0.2667], ["Ti", "4i", 0.1148, 0, 0.0956], ["Ti", "4i", 0.1655, 0, 0.4356], ["Ti", "4i", 0.227, 0, 0.7696], ["O", "2a", 0, 0, 0], ["O", "4i", 0.0699, 0, 0.2917], ["O", "4i", 0.1262, 0, 0.6141], ["O", "4i", 0.1625, 0, 0.9127], ["O", "4i", 0.2407, 0, 0.2464], ["O", "4i", 0.2974, 0, 0.571], ["O", "4i", 0.3557, 0, 0.8819]], "relaxed_in": "r²SCAN", "starting_structure": "a measured one from the Crystallography Open Database"}, "notes_on_the_results": {"notes": ["Band gap in mBJ, by VASP, on the structure that r²SCAN gave: 3.76 eV, indirect, from a point near k = (0.77, 0.39, −0.07) to the zone-boundary point k = (0.5, 0.5, −0.5). The least direct gap is 3.78 eV, at a point near k = (0.57, 0.44, −0.27). Here k is in the reciprocal axes of the conventional cell.", "The potential's strength c, which follows from the cell's mean of |∇ρ|/ρ, is 1.47. Becke and Johnson's own potential has c = 1.", "Band gap in r²SCAN itself, by our DFT code in the ground state: 3.46 eV, direct, at a point near k = (1, 0.34, 0)."]}, "run_times": {"this_calculation": ["VASP, mBJ ground state and band-edge search (21 atoms, 48 k-points): 27 min on 16 vCPUs (AMD EPYC)."]}}